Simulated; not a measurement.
{"formula": "Ra2Fe2OSe2F2", "space_group": "I4/mmm", "property": "electric field gradients and quadrupole couplings", "method": {"name": "r²SCAN", "program": "dft", "known_error": "In our tests on 74 crystals, none a known magnet or with a U, 83 quadrupole couplings lay typically 10% from the measured ones, but small ones can be far off, and in four salts with nearly degenerate d orbitals Fe's Mössbauer splittings were mostly 1.6 to 3 times too large."}, "notes": ["The gradients are for atoms at rest. Vzz is the tensor's principal value of largest size. A coupling is the size of eQVzz/h, for the isotope's tabulated quadrupole moment Q (Stone, IAEA, INDC(NDS)-0833, 2021).", "We haven't compared a gradient at Ra with measurement, so the known error doesn't cover it.", "The values leave out spin–orbit coupling.", "The remaining notes are on the crystal's structure and ground state.", "Nearly all the compounds of Ra from which the hull is built are copies of like elements' compounds, so a missing competing phase is likelier than usual.", "r²SCAN can choose the wrong magnetic order, or give one to a crystal that really has none.", "r²SCAN puts the magnetic metals Cr, Fe and Co too low in energy beside many of their compounds, so this crystal's energy above the hull may be too high."], "caution": "The crystal's structure or ground state is in some doubt; see the notes after the results.", "structure": {"cell": {"a": 4.219, "c": 20.396}, "sites": [["Ra", "4e", 0, 0, 0.1675], ["Fe", "4c", 0, 0.5, 0], ["O", "2a", 0, 0, 0], ["Se", "4e", 0, 0, 0.4153], ["F", "4d", 0, 0.5, 0.25]], "relaxed_in": "r²SCAN", "starting_structure": "a guess, made by putting other elements into another crystal's structure, with its cell estimated from like compounds, by learned potentials and a fit to DFT's volumes"}, "values": {"sites": {"Ra": {"Vzz_1e21_V_per_m2": -10.5, "asymmetry": 0.02}, "Fe": {"Vzz_1e21_V_per_m2": 10.8, "asymmetry": 0.01}, "O": {"Vzz_1e21_V_per_m2": -5.42, "asymmetry": 0.05, "Vzz_axis": "along c", "isotope": "17O", "quadrupole_coupling_size_MHz": 3.36, "highest_NQR_line_MHz": 1.01}, "Se": {"Vzz_1e21_V_per_m2": -3.13, "asymmetry": 0.0}, "F": {"Vzz_1e21_V_per_m2": 1.26, "asymmetry": 0.0}}}, "ground_state": {"method": "r²SCAN", "program": "dft", "energy_above_hull_meV_per_atom": 56, "magnetic_order": "antiferromagnetic"}, "notes_on_the_results": {"notes": ["By Löwdin's projections, O's p orbital along the axis of Vzz holds 1.79 electrons, and the two across it 1.69 each on average. These counts move charge from anions to cations, so they compare only between sites with like neighbours, and to about 0.03 electron. In our tests an imbalance of under 0.2 electron followed the gradient poorly.", "The gradients are those of the magnetic state, whose order, uneven filling of the orbitals or slight distortion can give a site a gradient or an asymmetry that the structure's symmetry forbids. Where it makes a site's atoms differ, the largest is given. Vzz runs from −3.13 to −1.44 at Se. An NQR line leaves out the hyperfine field of that order, which would split it.", "The remaining notes are on the crystal's structure and ground state.", "Without a U, the gap in r²SCAN of a compound with moments on an open d shell can be several times too narrow."]}, "run_times": {"this_property": ["r²SCAN single point with electric field gradients (36 atoms, 50 k-points, spin-polarised): 94 s on 16 vCPUs (Intel Xeon).", "r²SCAN single point (36 atoms, 50 k-points, spin-polarised): 2.3 min on 16 vCPUs (Intel Xeon).", "Together these used 62 vCPU-minutes."]}}